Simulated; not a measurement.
{"formula": "BaAg2SiTeSe3", "space_group": "P1", "property": "Bader charges", "method": {"name": "r²SCAN+rVV10, with Bader's analysis of the density", "program": "our DFT code", "known_error": "In our tests on over 100 crystals, our DFT code's and VASP's mean charges of an element differed by 0.01 e in the median, and by about 0.3 e at most, in perchlorates, where our DFT code's match a calculation with all the electrons."}, "notes": ["Sites are numbered by element in the order of the structure's list, and are given only where an element's atoms differ by 0.05 e or more.", "A Bader charge is not an oxidation state: in a salt it's usually smaller, and in an alloy it also counts how the atoms share the space.", "Our own script averages the atoms' charges, and gives any maximum of the density on a bond between two like atoms of a non-metal or metalloid to those atoms.", "The values leave out spin–orbit coupling.", "The remaining notes are on the crystal's structure and ground state.", "r²SCAN+rVV10 puts Cu's and Ag's filled d levels too high, so such a compound's gap is typically 0.6 to 1.1 eV too narrow, and can close."], "values": {"mean_charges_e": {"Ag": 0.25, "Ba": 1.48, "Si": 1.93, "Te": -0.67, "Se": -1.08}, "charges_of_unlike_sites_e": {"Ag1": 0.23, "Ag2": 0.28}, "mean_basin_volumes_Å3": {"Ag": 22.4, "Ba": 27.5, "Si": 9.8, "Te": 37.7, "Se": 32.4}}, "structure": {"cell": {"a": 6.486, "b": 6.527, "c": 6.603, "alpha": 112.45, "beta": 113.89, "gamma": 100.4}, "sites": [["Ag", "1a", 0, 0, 0], ["Ag", "1a", 0.3846, 0.3573, 0.0105], ["Ba", "1a", 0.1792, 0.6834, 0.4757], ["Si", "1a", 0.7183, 0.2119, 0.5235], ["Te", "1a", 0.3687, 0.8452, 0.1122], ["Se", "1a", 0.0603, 0.1792, 0.5204], ["Se", "1a", 0.6696, 0.544, 0.5099], ["Se", "1a", 0.7223, 0.2203, 0.874]], "relaxed_in": "r²SCAN+rVV10", "starting_structure": "a calculated one from the Open Quantum Materials Database"}, "ground_state": {"method": "r²SCAN+rVV10", "program": "our DFT code", "energy_above_hull_meV_per_atom": 42, "magnetic_order": "none"}, "run_times": {"this_property": ["Our DFT code, r²SCAN+rVV10 single point with Bader charges (8 atoms, 180 k-points): 19 s on 16 vCPUs (AMD EPYC)."]}}